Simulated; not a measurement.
{"formula": "CuAlBr4", "space_group": "P-42c", "property": "electronic permittivity and Born charges", "method": {"name": "HSE06 perturbation theory, with the ions held, on the structure from r²SCAN+rVV10", "program": "dft", "known_error": "In our tests of HSE06 on 19 crystals without moments, the electronic permittivity was typically 2% from the measured one, and at worst 35% too low."}, "notes": ["The indices and the reflectance, at normal incidence, hold well below the gap and above the vibrations, and the polarisability is by Clausius and Mossotti's relation. A single permittivity is a mean over directions, and the single index and the reflectance follow from the mean electronic permittivity. The principal indices are listed lowest first, and the birefringence is their spread.", "Tensors have x along a and y in the plane of a and b, and a Born tensor is that of the atom at its site's listed position, with a row for each direction of the field.", "The structure's stability wasn't tested in HSE06.", "The remaining notes are on the crystal's structure and ground state.", "r²SCAN+rVV10 puts Cu's and Ag's filled d levels too high, so such a compound's gap is typically 1 to 2 eV too narrow, and can close."], "values": {"electronic_permittivity": 3.37, "refractive_index": 1.84, "principal_refractive_indices": [1.824, 1.824, 1.86], "birefringence": 0.036, "reflectance_below_the_gap": 0.087, "electronic_polarisability_Å3_per_formula_unit": 17.6, "electronic_permittivity_tensor": [[3.33, 0, 0], [0, 3.33, 0], [0, 0, 3.46]], "born_charges_e": [{"site": "Cu", "mean": 1.0, "tensor": [[0.96, 0.1, 0], [-0.1, 0.96, 0], [0, 0, 1.07]]}, {"site": "Al", "mean": 2.52, "tensor": [[2.76, 0, 0], [0, 2.06, 0], [0, 0, 2.73]]}, {"site": "Br", "mean": -0.88, "tensor": [[-0.7, 0.14, 0.12], [0.22, -0.98, -0.49], [0.21, -0.51, -0.95]]}]}, "structure": {"cell": {"a": 5.617, "c": 10.573}, "sites": [["Cu", "2e", 0, 0, 0], ["Al", "2b", 0.5, 0, 0.25], ["Br", "8n", 0.2479, 0.265, 0.6267]], "relaxed_in": "r²SCAN+rVV10", "starting_structure": "a measured one from the Crystallography Open Database"}, "ground_state": {"method": "r²SCAN+rVV10", "program": "dft", "energy_above_hull_meV_per_atom": 0, "magnetic_order": "none"}, "run_times": {"this_property": ["HSE06 single point (12 atoms, 16 k-points): 16 s on 16 vCPUs (AMD EPYC).", "HSE06 DFPT permittivity and Born charges with their ground state (12 atoms, 16 k-points, further k-points of its own for the field's response): 66 s on 16 vCPUs (AMD EPYC).", "Together these used 22 vCPU-minutes."]}}